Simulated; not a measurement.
{"formula": "MnOF2", "space_group": "P2_1/c", "property": "a calculation that gave no result", "of": {"calculation": "magnetocrystalline anisotropy", "settings": {"functional": "r2SCAN", "self-consistent": false}}, "method": {"name": "magnetocrystalline anisotropy, for the crystal as relaxed in r²SCAN+U (U = 1.7 eV on Mn)", "program": "dft"}, "notes": ["The remaining notes are on the crystal's structure and ground state.", "A non-collinear magnetic order, of which none was calculated, may be lower.", "In our tests on five chlorides and bromides, the gap in r²SCAN with a U was up to 1.5 eV too narrow. We have tested no fluoride, whose gap may be several eV too narrow.", "r²SCAN+U can choose the wrong magnetic order, or give one to a crystal that really has none."], "caution": "The crystal's structure or ground state is in some doubt; see the notes after the results.", "structure": {"cell": {"a": 7.687, "b": 4.801, "c": 5.83, "beta": 102.13}, "sites": [["Mn", "4e", 0.1781, 0.0148, 0.3881], ["O", "4e", 0.4457, 0.5958, 1.0032], ["F", "4e", 0.0842, 0.6603, 0.1784], ["F", "4e", 0.2461, 0.1527, 0.0972]], "relaxed_in": "r²SCAN+U (U = 1.7 eV on Mn)", "starting_structure": "a calculated one from the Alexandria database"}, "ground_state": {"method": "r²SCAN+U", "program": "dft", "energy_above_hull_meV_per_atom": 124, "magnetic_order": "ferromagnetic"}, "notes_on_the_results": {"notes": ["The anisotropy is not settled, since the spins' response to spin–orbit coupling comes out unstable. An unstable response may be the method's fault, or the calculated collinear order may be no minimum.", "The remaining notes are on the crystal's structure and ground state.", "The crystal holds O₂ or O₃ units that are hardly reduced. They gain from oxygen's fitted energy without having reacted, so it looks more stable than it is."]}, "run_times": {"this_calculation": ["r²SCAN single point with force-theorem magnetic anisotropy, stopped by an error, 3 runs (16 atoms, 72 k-points, spin-polarised): 37 to 69 s each on 16 vCPUs (AMD EPYC), summing to 2.4 min."]}}